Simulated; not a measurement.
{"property": "migration barrier of a dopant or an impurity", "host": "WS2", "host_structure": "bulk 2H", "guest": "Br", "defect": "interstitial Br", "charge": 1, "unpaired_electrons": 0, "choice_of_charge": "A rough first look in r²SCAN tried the charges +1 and −1. This one was taken as the lowest of those over part of the gap. It needn't be the stable one at a given Fermi level.", "definition": "The highest point of the lowest path that was found on which the guest can travel without end in at least one direction, counted from the defect's lowest form (a form is a relaxed local minimum), at a fixed charge and spin. As for diffusion in equilibrium, the path needn't pass through that form, though a guest that starts there has to get out of it first. The guest may take a host atom's site while that atom stays beside it (within 3.3 Å for the lowest form, unless the path has a lower one, and about 4.7 Å on the way, or 0.3 Å more in the larger cell). It leaves out the energy to form the defect, and any trapping at others.", "method": "Plane-wave PAW DFT in our DFT code, on the host's measured lattice (Schutte et al., 1987, doi:10.1016/0022-4596(87)90057-0), with the supercell fixed and all atoms free, but for one far atom in each layer, whose two coordinates along the layer were fixed to keep the layers in register. Forms were relaxed from many starts and joined by climbing-image elastic bands, in r²SCAN at 420 eV, in 72 sites with one mean-value k-point. The search then went on from its low forms and hops in 192 sites with one mean-value k-point. In all it took 62 relaxations and 35 bands in r²SCAN. r²SCAN's barrier is from single points on the deciding structures, at 520 eV with 2×2×2 k-points. HSE06's adds to each of those the change from r²SCAN to HSE06 in the 72-site cell, where both relaxed the forms and the bands. HSE06 had no search of its own. The barrier has no spin polarisation. Single points at 420 eV, with the searches' k-points, then tested the lowest form and the highest saddle against r²SCAN's triplet and, if that lay under 2.5 eV above, against a start with opposite spins. Warnings about magnetism can come from those. A charged cell has a uniform background, and no correction, which would nearly cancel in a barrier. There is no zero-point, thermal, spin–orbit or added dispersion term.", "known_errors": "Against measured barriers of interstitials, r²SCAN missed 13 in covalent semiconductors, mostly silicon, by 0.11 eV on average (at worst 0.75 too low); 5 of H, Li and He in TiO₂, SnO₂ and In₂O₃ by 0.42 eV on average (at worst 1.15 too low); and 10 loosely measured ones, most in nitrides, by 0.43 eV on average (at worst 1.15 too low). HSE06 did about as well. None was of a halogen or in HfO₂, ZrO₂ or Al₂O₃, and a measured barrier can include trapping or be along a harder direction. The search can miss a lower form or path. A second one, with other random starts and twice the effort, moved 3 of 97 barriers by over 0.1 eV. VASP, on the same structures, came within 0.02 eV of 18 r²SCAN barriers of closed-shell defects in hosts with a gap, on average, and 0.11 at worst.", "migration_barrier_eV": {"r2SCAN": 0.29, "HSE06": 0.27}, "r2SCAN_barrier_is_for_travel": "within the (0 0 1) plane", "directions": {"about": "These are r²SCAN's as relaxed, and those by extent count from form A. Directions and planes are in the conventional cell, and stand for their equivalents, which together may span more dimensions than one path does. All but the lowest had a lighter search, and so are upper bounds.", "r2SCAN_barriers_by_extent_of_travel_eV": {"within the (0 0 1) plane": 0.29}}, "path": {"about": "Structures and energies here are r²SCAN's as relaxed, before the final single points, and energies count from form A. A letter stands for all of a form's copies by symmetry, and a hop may be taken either way. Up to five of the lowest forms are listed, with those on the path. Other atoms than those named may lie well off their sites.", "forms": {"A": {"r2SCAN_energy_eV": 0.0, "is": "Br between the sites. Nearest to the guest are 2 S at 2.23 Å."}, "B": {"r2SCAN_energy_eV": 0.97, "is": "Br on a site of S, with a displaced S atom 2.9 Å from it. Nearest to the guest are 3 W at 2.53 to 2.59 Å, 1 S at 2.86 Å and 2 S at 3.15 to 3.16 Å."}, "C": {"r2SCAN_energy_eV": 1.0, "is": "Br between the sites. Nearest to the guest are 6 S at 2.64 to 2.65 Å."}, "D": {"r2SCAN_energy_eV": 1.69, "is": "Br between the sites. Nearest to the guest are 1 S at 2.12 Å and 1 S at 2.61 Å."}, "E": {"r2SCAN_energy_eV": 6.69, "is": "Br between the sites. Nearest to the guest are 3 S at 2.39 to 2.40 Å and 3 W at 2.40 to 2.41 Å."}}, "hops": [{"hop": 1, "between": ["A", "A"], "largest_moves": "Br by 1.5 Å", "r2SCAN_energies_along_it_eV": [0.02, 0.12, 0.29, 0.11, 0.02], "is_the_highest": true}], "a_sequence_of_hops_that_repeats": [1], "at_the_highest_saddle": "Nearest to the guest are 1 S at 2.04 Å."}, "r2SCAN_as_relaxed_by_sites_in_the_supercell_eV": {"72": 0.28, "192": 0.29, "72, for the larger cell's form and saddle": 0.27}, "structures": {"about": "The cells are the host's measured ones. The atoms are those within 4.5 Å of the guest, in Å from it, as r²SCAN relaxed them. The saddle needn't lie beside the lowest form.", "space_group": "P6_3/mmc (194)", "conventional_cell_ang": [[3.153, 0.0, 0.0], [-1.577, 2.731, 0.0], [0.0, 0.0, 12.323]], "supercell_ang": [[12.612, 0.0, 0.0], [-6.306, 10.922, 0.0], [0.0, 0.0, 24.646]], "lowest_form": ["Br 0.00 0.00 0.00", "S 0.79 -0.45 -2.04", "S -0.79 0.45 2.04", "S 0.83 -2.28 1.79", "S 2.39 0.42 1.79", "S -2.39 -0.42 -1.79", "S -0.83 2.28 -1.79", "W 0.85 -0.49 3.42", "W -0.85 0.49 -3.42", "S -0.79 -3.15 -1.72", "S 0.79 3.15 1.72", "S 2.34 2.27 -1.72", "S -2.34 -2.27 1.72", "W 0.77 -2.33 -3.36", "W -0.77 2.34 3.36", "W 2.41 0.50 -3.36", "W -2.41 -0.50 3.36", "S 2.33 -3.16 -1.71", "S -2.33 3.16 1.71", "S -3.91 0.44 1.71", "S 3.91 -0.44 -1.71"], "highest_saddle": ["Br 0.00 0.00 0.00", "S -0.07 -0.04 -2.04", "S 1.56 -0.98 2.02", "S -0.07 1.84 2.01", "S -1.69 -0.98 2.00", "S 3.05 -0.06 -1.56", "S 1.48 2.67 -1.56", "S 1.50 -2.73 -1.56", "S -1.61 2.67 -1.56", "W -0.07 -0.04 3.52", "S -1.64 -2.73 -1.55", "S -3.18 -0.05 -1.55", "W -0.07 1.89 -3.25", "W 1.61 -1.00 -3.25", "W -1.74 -1.00 -3.24", "S 3.07 1.77 1.90", "S -0.07 -3.66 1.90", "S -3.20 1.77 1.90"]}, "warnings_in_any_run_including_those_set_aside": {"cutoff_below_recommended": "The cutoff of 420 eV is below the recommended 500 eV.", "barrier_in_doubt": "The path is highest at an end point, so it has no barrier, to the accuracy of force_tolerance.", "neb_end_point": "The last end point has a residual force of 0.141 eV/Å, so the barrier from this end point is underestimated.", "neb_electronic_states": "The barrier may be based on energies from two different electronic states.", "lost_moment": "An atom or the cell lost its initial magnetic moment."}, "run_times": ["a first look at one charge, with several r²SCAN relaxations side by side, in our DFT code (73 atoms): 216 s on 16 vCPUs (AMD EPYC).", "a stretch of the search, which is many r²SCAN relaxations and elastic bands, in our DFT code, 2 runs (73 to 193 atoms): 3,815 to 6,542 s each on 16 vCPUs (AMD EPYC).", "r²SCAN single point, in our DFT code, 2 runs (73 atoms): 21 to 22 s each on 16 vCPUs (AMD EPYC).", "r²SCAN single point, at the higher cutoff and on the finer mesh, in our DFT code, 2 runs (193 atoms): 219 to 255 s each on 16 vCPUs (AMD EPYC).", "relaxations in r²SCAN and then in HSE06, in our DFT code (73 atoms): 102 s on 16 vCPUs (AMD EPYC).", "elastic bands in r²SCAN and then in HSE06, with their ends' relaxations, in our DFT code (73 atoms): 374 s on 16 vCPUs (AMD EPYC).", "HSE06 single point, in our DFT code (73 atoms): 65 s on 16 vCPUs (AMD EPYC).", "r²SCAN single points that test a closed shell against spin-polarised states, in our DFT code (193 atoms): 558 s on 16 vCPUs (AMD EPYC).", "r²SCAN and HSE06 single points that test a closed shell against spin-polarised states, in our DFT code, 2 runs (73 atoms): 395 to 417 s each on 16 vCPUs (AMD EPYC)."]}